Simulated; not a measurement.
{"formula": "Zn4(P2S6)3", "space_group": "C2/m", "property": "Bader charges", "method": {"name": "r²SCAN+rVV10, with Bader's analysis of the density", "program": "our DFT code", "known_error": "In our tests on over 100 crystals, our DFT code's and VASP's mean charges of an element differed by 0.01 e in the median, and by about 0.3 e at most, in perchlorates, where our DFT code's match a calculation with all the electrons."}, "notes": ["Sites are numbered by element in the order of the structure's list, and are given only where an element's atoms differ by 0.05 e or more.", "A Bader charge is not an oxidation state: in a salt it's usually smaller, and in an alloy it also counts how the atoms share the space.", "Our own script averages the atoms' charges, and gives any maximum of the density on a bond between two like atoms of a non-metal or metalloid to those atoms.", "The remaining notes are on the crystal's structure and ground state.", "The gap in r²SCAN+rVV10 is typically 20 to 30% too narrow, by our tests."], "values": {"mean_charges_e": {"Zn": 0.95, "P": 1.5, "S": -0.71}, "charges_of_unlike_sites_e": {"P1": 1.31, "P2": 1.56, "P3": 1.64, "S1": -0.76, "S2": -0.52, "S3": -0.55, "S4": -0.76, "S5": -0.78, "S6": -0.75}, "mean_basin_volumes_Å3": {"Zn": 13.0, "P": 10.5, "S": 28.4}}, "structure": {"cell": {"a": 18.169, "b": 10.608, "c": 6.531, "beta": 95.74}, "sites": [["Zn", "8j", 0.1255, 0.1738, 0.1751], ["P", "4i", 0.0241, 0, 0.8495], ["P", "4i", 0.2805, 0, 0.1228], ["P", "4i", 0.3751, 0, 0.7923], ["S", "4i", 0.0733, 0, 0.3441], ["S", "4i", 0.2583, 0, 0.7954], ["S", "4i", 0.3966, 0, 0.119], ["S", "8j", 0.0804, 0.1621, 0.829], ["S", "8j", 0.0842, 0.3498, 0.3419], ["S", "8j", 0.2474, 0.3383, 0.7469]], "relaxed_in": "r²SCAN+rVV10", "starting_structure": "a measured one from the Crystallography Open Database"}, "ground_state": {"method": "r²SCAN+rVV10", "program": "our DFT code", "energy_above_hull_meV_per_atom": 0, "magnetic_order": "none"}, "run_times": {"this_property": ["Our DFT code, r²SCAN+rVV10 single point with Bader charges (28 atoms, 64 k-points): 23 s on 16 vCPUs (AMD EPYC)."]}}